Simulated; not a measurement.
{"material": "amorphous SiO₂/largely crystalline HfO₂ with an oxide layer of 50% Ca and 50% Ce, at 10.9×10¹⁴ cations/cm²", "family": "thinner and thicker dipole layers between amorphous silica and largely crystalline hafnia", "design": {"dopant": "Ca", "codopant": "Ce", "share": 50, "cations": 12}, "added_cations_1e14_per_cm2": {"Ca": 5.44, "Ce": 5.44}, "method": "Learned potentials made this structure. NEP89 quenched the two films, and PET-MAD relaxed them, and then, with every mass set to 25 u, melted the middle of the stack at 5000 K, held it at 3200 K for 4.5 ps, cooled it to 1400 K in 9 ps and then to 100 K, and relaxed it. r²SCAN at 500 eV (PAW, Γ point, dipole correction) then relaxed it for up to 12 steps, towards 0.12 eV/Å. Atoms tagged 0 stayed where the potentials put them, and those tagged 2 moved as one body. The undoped stacks' and crystalline oxides' values were calculated beforehand in the DFT code, with the same PAW files. A threshold shift is the vacuum step of a blank, which is the same stack with a layer of HfO₂, less this stack's. The blank's layer has as many cations as this one. What HSE06 adds to the blank is taken from a blank with eight. No cell was tested for whether bonds still join the silica to the hafnia.", "check_against_measurements": "At this dose the method failed its check. With La, Al and Y, mean shifts from the blank were 0.37 V off, where predicting no shift gives 0.29, though the three came out in the measured order. From the stack with no layer, which wasn't the check's zero, they were 0.20 V off. The measured values were interpolated or scaled from other doses, and the other elements and quantities are unchecked at this one. No measured shift was compared for Ca. No measured shift was compared for Ce.", "limits": "There is no silicon channel, gate metal or fixed charge, and the layer was put at the interface by hand. The potentials have no explicit long-range electrostatics. PET-MAD's energies favour large dipoles more than r²SCAN's do, so it probably exaggerates differences between layers. The slab's free faces can set its gap. The melt's height is fixed by an assumed volume for each oxide, which the added thickness mostly repeats.", "note": "This is one small glass. Its step scatters from glass to glass by 0.6 to 1.2 V, depending on the layer, so only the mean of many is a prediction. A state's shares are as the DFT code divides it among the atoms, and another division would give other shares.", "zero_of_the_shifts": "The blank only adds HfO₂ to HfO₂, which should shift nothing, yet its vacuum step lies 0.41 ± 0.05 V from that of the stack with no layer, for an unknown cause. So the zero of these shifts is unsure by about that much, and those from the blank were mostly more negative than the measured ones.", "threshold_shift_of_all_cells_V": {"mean": -0.842, "standard_error": 0.06, "cells": 122, "mean_from_the_stack_with_no_layer": -0.416}, "r2SCAN": {"vacuum_step_hafnia_less_silica_eV": -0.253, "slab_gap_eV": 1.83, "highest_filled_state_shares": {"O": 0.93, "Si": 0.0, "Hf": 0.03, "Ce": 0.03, "Ca": 0.01}, "lowest_empty_state_shares": {"O": 0.07, "Si": 0.0, "Hf": 0.01, "Ce": 0.92, "Ca": 0.0}, "threshold_shift_V": -0.759, "largest_force_left_eV_per_angstrom": 0.419, "dopants": {"Ca": {"effective_coordination_number": 5.17, "oxygen_bond_angstrom": 2.334, "share_of_its_oxygens_on_Si": 0.54, "share_of_its_oxygens_on_Hf": 0.42}, "Ce": {"effective_coordination_number": 5.84, "oxygen_bond_angstrom": 2.255, "share_of_its_oxygens_on_Si": 0.11, "share_of_its_oxygens_on_Hf": 0.79}}, "Si_O_Si_bridges": 42, "oxygens_on_one_Si": 12, "O_O_bonds": 0}, "structure_from_the_learned_potentials": {"cell_angstrom": [10.5, 10.5, 30.0], "elements": "O O Si O O O O O O Si Si O Si Si Si O O O Si O O O Si O O O Si Si O O Si O O O Si O Si O O Si O O O O O Si O Si O Si Si O O Si Si Si O O O O O Si O O O O Si Si O O O O Hf O O Hf Hf O O Hf O O O Hf O O O O O O O O O Hf O O O Hf Hf O O Hf O Hf O O Hf O Hf O Hf O O O Hf O Hf Hf O O O O O Hf Hf O Hf Hf Hf Hf O O O O O O Hf O O O O Hf O O O Ce O O Ce O Ca O Ca O O Ca O Ca O O Ca O O Ce Ca O Ce O O Ce O O O Ce", "tags": "011110111000001011111011111000010110111000100010011000110110111011010101211221211111222112112222112221111222212121111222221121121111112211222222111111111111111111111111111111", "positions_angstrom": [[4.499, 5.243, 7.889], [2.179, 2.732, 9.346], [6.772, 4.789, 11.277], [6.271, 5.397, 12.681], [0.107, 8.014, 18.952], [5.368, 9.921, 7.718], [0.843, 4.181, 14.727], [9.055, 0.242, 10.27], [10.458, 6.485, 10.426], [0.792, 3.009, 8.539], [7.914, 2.068, 6.265], [8.447, 5.785, 8.398], [2.76, 0.124, 5.524], [0.438, 2.083, 5.754], [8.883, 6.415, 9.839], [2.792, 8.955, 5.111], [1.789, 3.699, 11.858], [8.411, 7.981, 9.835], [0.587, 7.542, 11.546], [8.277, 5.378, 10.967], [10.09, 8.811, 11.602], [0.823, 3.657, 5.37], [3.564, 8.439, 10.585], [5.949, 1.184, 9.705], [7.39, 9.355, 11.768], [9.317, 2.362, 11.951], [2.816, 7.303, 16.088], [3.788, 9.513, 7.912], [1.086, 4.467, 7.82], [6.609, 2.054, 5.26], [2.963, 7.455, 5.942], [4.297, 7.211, 9.84], [4.731, 3.863, 5.634], [6.664, 3.156, 11.385], [4.488, 5.666, 9.442], [4.02, 1.155, 5.106], [2.788, 3.429, 10.656], [2.126, 7.98, 11.24], [4.604, 9.053, 11.658], [8.201, 5.135, 6.941], [9.337, 1.757, 5.512], [6.716, 5.608, 6.372], [0.878, 0.864, 11.49], [8.079, 3.522, 6.969], [2.84, 0.066, 7.144], [6.01, 0.874, 8.134], [5.939, 5.23, 9.989], [5.057, 2.26, 5.792], [9.622, 5.495, 6.171], [10.08, 1.472, 10.812], [5.587, 1.963, 11.071], [3.342, 8.028, 7.419], [1.396, 0.926, 5.064], [5.08, 5.308, 6.36], [0.226, 7.585, 14.588], [7.374, 5.607, 13.915], [7.493, 1.018, 7.455], [6.487, 9.238, 16.69], [8.901, 0.323, 17.061], [1.676, 6.366, 5.959], [3.344, 4.884, 10.219], [5.907, 9.726, 12.368], [10.127, 2.624, 9.588], [4.261, 6.503, 5.561], [3.361, 9.588, 9.473], [0.48, 6.853, 13.041], [0.707, 5.04, 6.308], [8.717, 9.261, 10.835], [0.707, 1.94, 7.336], [4.083, 2.542, 11.193], [5.08, 1.998, 7.405], [5.844, 0.883, 12.249], [9.06, 4.812, 23.397], [7.37, 2.468, 19.112], [9.383, 3.959, 17.304], [3.809, 2.225, 24.502], [7.309, 2.226, 24.504], [3.811, 4.926, 19.336], [5.558, 6.174, 24.877], [3.48, 2.192, 16.835], [2.465, 7.558, 20.242], [5.517, 7.481, 20.446], [8.934, 7.718, 21.034], [0.596, 4.87, 16.496], [0.305, 8.948, 23.121], [9.061, 3.369, 24.926], [3.808, 8.947, 23.118], [2.106, 5.073, 21.255], [3.804, 3.703, 15.491], [3.812, 6.226, 22.918], [8.411, 4.356, 13.723], [1.956, 0.651, 17.469], [7.303, 8.946, 23.119], [9.053, 10.06, 23.404], [7.306, 6.227, 22.918], [9.054, 0.926, 24.876], [1.972, 10.326, 21.17], [2.07, 3.7, 19.544], [5.556, 10.064, 23.407], [7.313, 3.697, 23.11], [2.058, 3.367, 24.92], [0.275, 1.22, 20.84], [2.056, 2.337, 21.021], [5.554, 3.754, 19.433], [9.023, 5.087, 21.168], [0.309, 6.228, 22.917], [5.561, 4.814, 23.395], [5.557, 0.929, 24.883], [0.305, 7.471, 24.507], [9.016, 10.327, 21.268], [3.807, 7.472, 24.507], [3.928, 10.02, 19.362], [9.053, 8.615, 24.931], [9.001, 2.354, 21.029], [9.07, 3.769, 19.529], [1.8, 3.376, 17.389], [7.318, 6.452, 20.701], [0.307, 2.224, 24.501], [2.056, 6.172, 24.873], [3.811, 3.696, 23.108], [2.057, 0.925, 24.874], [0.305, 0.977, 22.917], [0.249, 2.547, 19.238], [7.218, 1.139, 20.828], [7.303, 7.471, 24.508], [5.642, 5.053, 21.239], [8.977, 9.134, 19.557], [2.056, 10.059, 23.402], [4.913, 5.193, 16.228], [3.891, 6.282, 20.822], [2.794, 1.187, 15.032], [3.673, 2.363, 19.066], [0.372, 5.047, 19.169], [4.845, 0.749, 17.042], [3.814, 0.977, 22.92], [2.056, 8.614, 24.93], [3.834, 1.005, 20.766], [5.572, 6.474, 17.633], [7.304, 0.977, 22.92], [0.309, 3.697, 23.106], [5.554, 8.618, 24.936], [2.06, 4.811, 23.395], [9.057, 6.174, 24.875], [5.559, 3.371, 24.922], [9.919, 1.494, 14.702], [6.9, 1.114, 17.267], [7.34, 4.996, 19.226], [7.233, 10.294, 19.25], [5.608, 8.522, 18.401], [5.864, 9.38, 13.897], [7.835, 8.991, 14.879], [10.036, 9.006, 14.408], [0.895, 0.141, 13.62], [4.044, 6.722, 15.225], [8.029, 7.029, 13.916], [7.924, 6.007, 17.213], [3.36, 8.499, 17.064], [2.606, 3.083, 13.836], [5.391, 3.475, 17.43], [7.712, 7.633, 18.855], [4.303, 9.886, 15.374], [0.024, 0.035, 19.188], [5.505, 2.339, 20.863], [8.186, 2.16, 13.756], [10.372, 4.558, 12.618], [5.568, 10.412, 21.372], [2.002, 9.321, 18.888], [10.117, 6.577, 15.72], [1.771, 8.008, 15.032], [0.387, 6.598, 20.652], [6.889, 1.424, 15.135], [2.156, 6.116, 16.94], [6.663, 5.261, 15.347], [0.097, 1.526, 17.086]]}, "structure_after_r2SCAN": {"cell_angstrom": [10.5, 10.5, 30.0], "elements": "O O Si O O O O O O Si Si O Si Si Si O O O Si O O O Si O O O Si Si O O Si O O O Si O Si O O Si O O O O O Si O Si O Si Si O O Si Si Si O O O O O Si O O O O Si Si O O O O Hf O O Hf Hf O O Hf O O O Hf O O O O O O O O O Hf O O O Hf Hf O O Hf O Hf O O Hf O Hf O Hf O O O Hf O Hf Hf O O O O O Hf Hf O Hf Hf Hf Hf O O O O O O Hf O O O O Hf O O O Ce O O Ce O Ca O Ca O O Ca O Ca O O Ca O O Ce Ca O Ce O O Ce O O O Ce", "tags": "011110111000001011111011111000010110111000100010011000110110111011010101211221211111222112112222112221111222212121111222221121121111112211222222111111111111111111111111111111", "positions_angstrom": [[4.499, 5.243, 7.889], [2.238, 2.757, 9.256], [6.784, 4.828, 11.191], [6.219, 5.454, 12.564], [-0.169, 7.147, 18.65], [5.368, 9.921, 7.718], [0.366, 3.28, 14.363], [9.209, 0.151, 10.256], [10.507, 6.46, 10.235], [0.792, 3.009, 8.539], [7.914, 2.068, 6.265], [8.447, 5.785, 8.398], [2.76, 0.124, 5.524], [0.438, 2.083, 5.754], [8.899, 6.419, 9.793], [2.792, 8.955, 5.111], [1.812, 3.686, 11.744], [8.453, 7.981, 9.784], [0.594, 7.382, 11.464], [8.333, 5.376, 10.934], [10.081, 8.654, 11.654], [0.823, 3.657, 5.37], [3.548, 8.447, 10.593], [5.975, 1.124, 9.704], [7.402, 9.308, 11.701], [9.152, 2.164, 12.062], [2.804, 6.398, 15.819], [3.788, 9.513, 7.912], [1.086, 4.467, 7.82], [6.609, 2.054, 5.26], [2.963, 7.455, 5.942], [4.201, 7.207, 9.814], [4.731, 3.863, 5.634], [6.542, 3.225, 11.164], [4.567, 5.696, 9.433], [4.02, 1.155, 5.106], [2.865, 3.384, 10.602], [2.1, 7.982, 11.27], [4.59, 9.036, 11.674], [8.201, 5.135, 6.941], [9.337, 1.757, 5.512], [6.716, 5.608, 6.372], [0.893, 0.903, 11.686], [8.079, 3.522, 6.969], [2.84, 0.066, 7.144], [6.01, 0.874, 8.134], [6.087, 5.477, 9.897], [5.057, 2.26, 5.792], [9.622, 5.495, 6.171], [10.063, 1.42, 10.949], [5.59, 1.916, 11.068], [3.342, 8.028, 7.419], [1.396, 0.926, 5.064], [5.08, 5.308, 6.36], [0.258, 6.933, 14.469], [7.055, 5.176, 13.968], [7.493, 1.018, 7.455], [6.089, 8.408, 16.501], [8.571, -0.97, 17.056], [1.676, 6.366, 5.959], [3.601, 4.775, 10.278], [5.942, 9.713, 12.357], [10.218, 2.623, 9.717], [4.261, 6.503, 5.561], [3.348, 9.593, 9.473], [0.438, 6.475, 12.818], [0.707, 5.04, 6.308], [8.753, 9.213, 10.825], [0.707, 1.94, 7.336], [4.024, 2.343, 11.168], [5.08, 1.998, 7.405], [5.848, 0.846, 12.242], [8.753, 3.931, 23.106], [7.168, 1.574, 18.774], [9.101, 3.066, 16.617], [3.502, 1.344, 24.212], [7.002, 1.345, 24.214], [3.5, 3.989, 19.048], [5.251, 5.293, 24.587], [3.077, 1.193, 16.368], [2.183, 6.638, 19.956], [5.209, 6.563, 20.191], [8.648, 6.85, 20.692], [0.42, 3.964, 16.183], [-0.002, 8.068, 22.83], [8.754, 2.489, 24.636], [3.501, 8.067, 22.827], [1.773, 4.172, 20.932], [3.41, 2.745, 15.068], [3.506, 5.345, 22.628], [8.347, 4.327, 13.483], [1.639, -0.369, 17.052], [6.996, 8.066, 22.829], [8.746, 9.18, 23.114], [7.0, 5.347, 22.628], [8.747, 0.045, 24.586], [1.694, 9.44, 20.878], [1.79, 2.754, 19.212], [5.249, 9.183, 23.116], [7.006, 2.817, 22.82], [1.751, 2.486, 24.63], [-0.016, 0.351, 20.595], [1.749, 1.466, 20.751], [5.298, 2.939, 19.07], [8.744, 4.213, 20.876], [0.002, 5.347, 22.627], [5.254, 3.933, 23.105], [5.25, 0.048, 24.593], [-0.002, 6.59, 24.216], [8.71, 9.457, 20.938], [3.5, 6.591, 24.216], [3.673, 9.162, 19.056], [8.746, 7.735, 24.641], [8.695, 1.512, 20.796], [8.764, 2.884, 19.307], [1.457, 2.405, 17.05], [7.032, 5.588, 20.417], [-0.0, 1.344, 24.21], [1.749, 5.291, 24.583], [3.504, 2.815, 22.818], [1.75, 0.044, 24.583], [-0.002, 0.096, 22.627], [-0.083, 1.675, 18.979], [6.905, 0.251, 20.551], [6.996, 6.591, 24.218], [5.351, 4.155, 20.934], [8.66, 8.306, 19.171], [1.749, 9.178, 23.111], [4.534, 4.183, 15.92], [3.578, 5.342, 20.549], [2.615, 0.204, 14.602], [3.263, 1.39, 18.715], [0.026, 4.168, 18.731], [4.52, -0.121, 16.559], [3.508, 0.096, 22.629], [1.75, 7.734, 24.639], [3.537, 0.133, 20.456], [5.267, 5.396, 17.378], [6.997, 0.097, 22.63], [0.002, 2.816, 22.816], [5.247, 7.738, 24.645], [1.754, 3.93, 23.105], [8.75, 5.293, 24.585], [5.252, 2.491, 24.631], [10.02, 0.68, 14.817], [6.516, 0.207, 17.045], [7.086, 4.112, 18.932], [6.838, 9.393, 19.026], [5.275, 7.56, 18.154], [5.942, 9.216, 13.845], [7.829, 8.622, 14.939], [9.983, 8.301, 14.442], [0.78, -0.604, 13.5], [4.081, 5.996, 14.939], [7.469, 6.448, 14.82], [7.554, 5.258, 16.847], [3.178, 7.487, 16.963], [2.214, 2.106, 13.307], [5.056, 2.531, 17.11], [7.402, 6.745, 18.564], [4.14, 8.838, 15.002], [-0.19, -0.846, 18.964], [5.21, 1.474, 20.433], [8.646, 2.261, 14.339], [10.224, 4.272, 12.23], [5.253, 9.571, 21.096], [1.744, 8.412, 18.638], [10.242, 5.776, 15.446], [1.828, 7.276, 14.827], [0.074, 5.702, 20.326], [7.324, 0.876, 15.208], [2.258, 5.016, 16.427], [6.31, 4.106, 14.979], [-0.278, 0.432, 16.995]]}, "run_times": ["melt and quench of 2 cells with the learned potential PET-MAD, 64 runs (174 atoms): 2,897 to 6,172 s each on 4 vCPUs (AMD EPYC, Intel Xeon).", "r²SCAN relaxation, 128 runs (174 atoms): 492 to 6,508 s each on 16 vCPUs (AMD EPYC, Intel Xeon).", "HSE06 single point, 3 runs (174 atoms): 1,021 to 1,399 s each on 16 vCPUs (Intel Xeon)."]}